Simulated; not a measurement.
{"formula": "BaMoO3(SeO3)", "space_group": "P2_1/c", "property": "surface energy and band edges", "of": {"face": "(0 1 1)", "termination": "O, with half a plane of O at 0.21 Å and O at 1.16 Å beneath it as cut"}, "method": {"name": "r²SCAN on a slab, with HSE06 for the band edges that are marked so", "program": "dft", "known_error": "In our tests on ten faces, ionisation energies were on average 0.4 eV off in HSE06 and 0.8 in r²SCAN, and up to 1.1 and 1.7 too low (MgO), and seven faces' affinities 0.3 and 0.4 eV off on average, and up to 0.9 and 1.2; the surface energy is untested."}, "notes": ["The band edges are the crystal's own, and leave out the face's states in the gap.", "The cut isn't flat, but goes round some atoms.", "The cut breaks 16.9 Ba–O (2.80 to 3.35 Å) and 2.4 Mo–O (2.21 Å) bonds per nm², for the two new faces together.", "The slab is bare and stoichiometric. A learned potential (PET-OMat) chose its cut and starting positions, from which r²SCAN relaxed it, with its middle held. A reconstruction may have been missed.", "The remaining notes are on the crystal's structure and ground state.", "In a wide-gap oxide of Ti, V, Nb, Ta, Mo or W, the gap in r²SCAN is typically 0 to 15% below the measured edge of absorption, by our tests."], "caution": "Some of these results are doubtful; see the notes after them.", "values": {"surface_energy_J_per_m2": 0.48, "ionisation_energy_eV": 7.0, "electron_affinity_eV": 3.58, "ionisation_energy_hse06_eV": 7.69, "electron_affinity_hse06_eV": 3.27, "gap_at_face_eV": 3.1, "filled_surface_states_above_valence_top_eV": 0.32, "tensile_surface_stress_averaged_over_directions_N_per_m": -0.1, "outer_atoms_move_out_from_slab_middle_A": {"O": -0.08}}, "structure": {"cell": {"a": 6.274, "b": 10.217, "c": 8.399, "beta": 95.21}, "sites": [["Ba", "4e", 0.2335, 0.1906, 0.0124], ["Mo", "4e", 0.2731, 0.5793, 0.2319], ["Se", "4e", 0.2084, 0.6025, 0.8243], ["O", "4e", 0.0611, 0.0173, 0.2254], ["O", "4e", 0.0834, 0.7388, 0.7409], ["O", "4e", 0.1058, 0.6137, 0.0043], ["O", "4e", 0.3114, 0.088, 0.6982], ["O", "4e", 0.3163, 0.5894, 0.4414], ["O", "4e", 0.4927, 0.153, 0.3258]], "relaxed_in": "r²SCAN", "starting_structure": "a calculated one from the Materials Project", "slab": {"atoms": 108, "thickness_A": 19.4, "surface_cell": {"a": 6.27, "b": 13.23, "gamma": 93.3}}}, "ground_state": {"method": "r²SCAN", "program": "dft", "energy_above_hull_meV_per_atom": 0, "magnetic_order": "none"}, "notes_on_the_results": {"notes": ["Another cut of this face, which the learned potential puts about as low or lower, wasn't calculated to the end or failed a check."]}, "run_times": {"this_property": ["The learned potential PET-OMat, first guess at the structure, which DFT may not use (36 atoms): 12 s on 4 vCPUs (AMD EPYC).", "The learned potential PET-OMat, screening and relaxations of candidate slabs, 4 runs: from 1.8 min (at most 128 atoms, 1 face) to 18 min (at most 128 atoms, 14 faces) on 16 vCPUs, summing to 32 min.", "r²SCAN relaxation in a fixed cell, 9 runs (cell with vacuum): from 37 s (72 atoms, 6 k-points, 8 steps) to 2.9 min (180 atoms, 4 k-points, 9 steps) on 16 vCPUs (AMD EPYC), summing to 12 min.", "r²SCAN single point, 15 runs: from 11 s (36 atoms, 36 k-points) to 1.7 min (180 atoms, 4 k-points, cell with vacuum) on 16 vCPUs (AMD EPYC), summing to 9.6 min.", "r²SCAN single point (36 atoms, 24 k-points): 37 s on 4 vCPUs (AMD EPYC).", "r²SCAN single point with band energies, 4 runs (cell with vacuum): from 84 s (108 atoms, 12 k-points, bands at 20 k-points) to 3.9 min (180 atoms, 4 k-points, bands at 14 k-points) on 16 vCPUs (AMD EPYC), summing to 11 min.", "r²SCAN single point with band energies, 2 runs (36 atoms, 12 k-points, bands at 1 k-point): 25 to 29 s each on 4 vCPUs (AMD EPYC).", "HSE06 single point with band energies (36 atoms, 12 k-points, bands at 2 k-points): 31 s on 16 vCPUs (AMD EPYC).", "HSE06 single point, 4 runs (cell with vacuum): from 69 s (72 atoms, 2 k-points) to 4.6 min (108 atoms, 4 k-points) on 16 vCPUs (AMD EPYC), summing to 9.1 min.", "Together these used 20 vCPU-hours.", "These runs were for 5 cuts of its faces together."]}}